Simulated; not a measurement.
{"formula": "Li3SmTb2Te6", "space_group": "C2/m", "property": "refractive index and optical absorption", "method": {"name": "r²SCAN+rVV10 by independent particles, moved to HSE06's gap, without excitons, local fields, phonons or spin–orbit coupling", "program": "our DFT code", "known_error": "We have no test with 4f electrons held in the core, and in our tests on 54 other crystals with direct gaps over 1.2 eV, it missed the refractive index measured below the gap by 3% on average."}, "notes": ["If p, d or f levels of Te form a band edge, spin–orbit coupling mixes them, which can brighten a weak or forbidden transition, though not one that parity forbids. The 4f electrons of Sm and Tb are held in the core, so every transition from or to them is missing, and the real crystal can absorb light below these onsets.", "The onsets share the error of HSE06's gap. In our tests on six semiconductors with 4f electrons in the core, HSE06's gap was narrower than the measured one, mostly an edge of absorption, by 0.35 eV on average and by up to 0.6.", "Coordinates of k are in the reciprocal axes of the conventional cell.", "The remaining notes are on the crystal's structure and ground state.", "Sm and Tb are calculated as trivalent, with their 4f electrons held in the core, so those moments and levels are left out. Their PAW files are pslibrary's, regenerated with an added f projector that was set by agreement with VASP.", "Sm's empty 4f level may really lie below the conduction band, and narrow the gap.", "Without spin–orbit coupling, a narrow gap in r²SCAN+rVV10 of a compound of Sb, Te, Hg or Tl can be too wide as well as too narrow.", "With spin–orbit coupling a gap in r²SCAN+rVV10 is usually too narrow, so it needn't be nearer the real one than the gap without.", "The ground state's values with spin–orbit coupling are our DFT code's without it, plus the changes that VASP finds in r²SCAN, since our DFT code can't add it with our PAW files that hold 4f electrons in the core."], "caution": "Some of these results are doubtful; see the notes after them.", "structure": {"cell": {"a": 7.535, "b": 13.046, "c": 7.46, "beta": 109.64}, "sites": [["Li", "2a", 0, 0, 0], ["Li", "4g", 0, 0.3339, 0], ["Sm", "2d", 0, 0.5, 0.5], ["Tb", "4h", 0, 0.1667, 0.5], ["Te", "4i", 0.2486, 0, 0.7573], ["Te", "8j", 0.2459, 0.1685, 0.2432]], "relaxed_in": "r²SCAN+rVV10", "starting_structure": "a calculated one from the Alexandria database"}, "values": {"refractive_index_at_long_wavelengths": 2.79, "electronic_permittivity": 7.77, "refractive_index_at_589_nm": 3.21, "refractive_index_at_589_nm_by_polarisation": {"perpendicular to the ab plane": 3.03, "along b": 3.3, "along a": 3.3}, "birefringence_at_long_wavelengths": 0.132, "birefringence_at_589_nm": 0.264, "abbe_number": null, "onset_of_direct_absorption_at_1_per_μm_eV": 2.73, "onset_above_band_gap_eV": 1.28, "onset_of_direct_absorption_at_10_per_μm_eV": 2.78, "direct_absorption_at_589_nm_per_μm": 0, "efficiency_of_an_ideal_solar_cell_0.5_μm_thick_by_direct_absorption_percent": 4.1}, "ground_state": {"method": "r²SCAN+rVV10", "program": "our DFT code", "energy_above_hull_meV_per_atom": 0, "magnetic_order_without_4f_moments": "none"}, "notes_on_the_results": {"notes": ["Every transition is moved up by 0.35 eV, which makes the least direct gap 2.15 eV, as in HSE06. The band gap in HSE06 is 1.44 eV, and without phonons nothing is absorbed between the two.", "The transition across r²SCAN+rVV10's least direct gap, at a point near k = (0, 0.74, 0), is forbidden or nearly so: its Kane energy 2|p|²/m is under 0.01 eV. The first transition at that point whose mean Kane energy is 1 eV or more lies 0.70 eV higher.", "Direct absorption that is under 1 per μm, but can still matter in a thick piece, begins at the least direct gap of 2.15 eV.", "The polarisations' onsets lie close together: their spread, from where one reaches 1 per μm to where all do, is 0.01 eV.", "Up to 9 eV, the mean ε₂, smoothed by 0.1 eV, has peaks of 17 at 3.0 eV and 13 at 5.6 eV.", "The mean index rises by 0.6163 from 656 to 486 nm, for an Abbe number of 3.6, which doesn't count, since the crystal absorbs at or near those wavelengths.", "Sunlight (AM1.5G) offers 31.1 mA/cm² above the band gap of 1.44 eV, of which a film 500 nm thick on a mirror, with no reflection at its front, absorbs 4.1 by direct transitions. With only the radiative loss of a perfect absorber with that gap, a film's efficiency would be 4.1%. With so indirect a gap a real film also absorbs with a phonon's help, as silicon does, and could be far more efficient.", "Spin–orbit coupling, which is left out, narrows the least direct gap by an estimated 0.12 eV, and may move the onsets by as much. The absorption at 589 nm could then be much stronger.", "The remaining notes are on the crystal's structure and ground state.", "The ground state's band edges weren't searched for again with spin–orbit coupling, so its gap with that may be too wide."]}, "run_times": {"this_property": ["Our DFT code, HSE06 single point with band energies (12 atoms, 40 k-points, bands at 2 k-points): 4.5 min on 16 vCPUs (Intel Xeon).", "Our DFT code, r²SCAN+rVV10 single point with independent-particle optics (12 atoms, 60 k-points, 146 bands, k·p interpolation between the k-points): 74 s on 4 vCPUs (AMD EPYC).", "Our DFT code, r²SCAN+rVV10 single point with independent-particle optics (12 atoms, 60 k-points, 1 k-point for the optics, 38 empty bands): 23 s on 4 vCPUs (AMD EPYC).", "Together these used 78 vCPU-minutes."]}}